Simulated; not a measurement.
{"series": "Al(CH3CH(CH2)CH3)2* + RuF5* → Al(CH3CH(CH2)CH3)2F* + RuF4* (CH3CH(CH2)CH3 is isobutyl, C4H9), on the clean faces of conductors", "what_changes": "the face", "about": "These values are gathered from the members' own records, and the series may have further members that aren't given here. A pair of members is compared in the methods that have both. The methods disagree on it if two put it in opposite orders, each by more than any stated margin, and it's otherwise too close to tell if one is within that margin. Signs are counted likewise. A percentage is null where the mean size is within the margin. Agreement between methods doesn't show that they're right.", "quantities": [{"quantity": "the reaction's energy, in eV", "methods_and_checks": ["Plane-wave PAW DFT. rev-vdW-DF2 made the structures and vibrations, from starts that learned potentials proposed, and r²SCAN+rVV10, optB88-vdW and RPBE are single points on those structures. optB88-vdW is close kin to rev-vdW-DF2, so their agreement shows little, and RPBE has no dispersion, so it binds large fragments too weakly. A star marks what is adsorbed. Each fragment is alone in its cell on a clean face, where a film that grows is crowded and rough. Energies are electronic, with no zero-point energy unless they say so. Against 9 binding energies of H, O and small molecules on Ru, Rh and Ir, derived from measurements, the mean absolute error was 0.33 eV (29% of the mean size) in rev-vdW-DF2, 0.49 (43%) in r²SCAN+rVV10, 0.33 (29%) in optB88-vdW and 0.29 (25%) in RPBE. In rev-vdW-DF2, all of them were too strong. RPBE's error is mostly that of NH₃ and two alkanes, which it binds too weakly or not at all. In rev-vdW-DF2, 7 differences between them of over 0.2 eV (0.61 on average) were 25% off, and 100% had the right sign. So rev-vdW-DF2 missed our pass mark (0.2 eV and 25%, with differences under 50% off and 85% right in sign). Trends between faces are barely tested. No measured case had a halogen, a precursor or a large ligand, or was on Mo or a compound. In all 26 whole reactions that were checked against tabulated enthalpies (of metal halides, carbonyls and RuO₄), all four methods put the way from the gaseous precursor to the film too far uphill, by a mean 1.6 to 1.9 eV a molecule (47% to 57% of the mean size). Their spread doesn't show this error, and how it's shared among the steps is unknown."], "members": [{"member": "RuAl(100)", "rev-vdW-DF2": -2.59, "r²SCAN+rVV10": -2.79, "optB88-vdW": -2.63, "RPBE": -2.44}, {"member": "RuAl(110)", "note": "RuF4* has a moment, but r²SCAN+rVV10 would make the whole slab a magnet. So that method ran without spin, and its energy includes rev-vdW-DF2's change with spin, of -0.00 eV.", "rev-vdW-DF2": -1.58, "r²SCAN+rVV10": -1.53, "optB88-vdW": -1.64, "RPBE": -1.42}], "agreement": {"margin": 0.05, "all methods but RPBE": {"on_each_member's_sign": {"agree": 2, "disagree": 0}, "on_each_pair's_order": {"agree": 1, "disagree": 0}}, "all methods": {"on_each_member's_sign": {"agree": 2, "disagree": 0}, "on_each_pair's_order": {"agree": 1, "disagree": 0}}, "r²SCAN+rVV10 against rev-vdW-DF2": {"on_each_member's_sign": {"agree": 2, "disagree": 0}, "on_each_pair's_order": {"agree": 1, "disagree": 0}, "mean_difference": -0.075, "mean_absolute_difference_as_percent_of_the_mean_size": 6.0, "mean_absolute_difference_in_changes_between_members_as_percent_of_their_mean_size": 24.8}, "optB88-vdW against rev-vdW-DF2": {"on_each_member's_sign": {"agree": 2, "disagree": 0}, "on_each_pair's_order": {"agree": 1, "disagree": 0}, "mean_difference": -0.05, "mean_absolute_difference_as_percent_of_the_mean_size": 2.4, "mean_absolute_difference_in_changes_between_members_as_percent_of_their_mean_size": 2.0}, "RPBE against rev-vdW-DF2": {"on_each_member's_sign": {"agree": 2, "disagree": 0}, "on_each_pair's_order": {"agree": 1, "disagree": 0}, "mean_difference": 0.155, "mean_absolute_difference_as_percent_of_the_mean_size": 7.4, "mean_absolute_difference_in_changes_between_members_as_percent_of_their_mean_size": 1.0}}}, {"quantity": "the barrier, as the rise from the reactants to the highest of them, the top and the products, in eV", "methods_and_checks": ["Plane-wave PAW DFT. rev-vdW-DF2 made the structures and vibrations, from starts that learned potentials proposed, and r²SCAN+rVV10, optB88-vdW and RPBE are single points on those structures. optB88-vdW is close kin to rev-vdW-DF2, so their agreement shows little, and RPBE has no dispersion, so it binds large fragments too weakly. A star marks what is adsorbed. Each fragment is alone in its cell on a clean face, where a film that grows is crowded and rough. Energies are electronic, with no zero-point energy unless they say so. Against 15 barriers of small molecules on Ru, Rh, Ir and NiAl, derived from measurements (three are those of functionals that match molecular beams, one of them RPBE), the mean absolute error was 0.41 eV (46% of the mean size) in rev-vdW-DF2, 0.50 (55%) in r²SCAN+rVV10, 0.35 (39%) in optB88-vdW and 0.16 (18%) in RPBE. On average rev-vdW-DF2 put the 7 from the gas 0.56 eV (77%) too low, the 5 splittings on the surface 0.29 eV (31%) too low and the 3 recombinations 0.28 eV (22%) too high. In rev-vdW-DF2, 29 differences between them of over 0.2 eV (0.87 on average) were 58% off, and 86% had the right sign. So rev-vdW-DF2 missed our pass mark (0.2 eV and 25%, with differences under 50% off and 85% right in sign). RPBE met it. Trends between faces are barely tested. No measured case had a halogen, a precursor or a large ligand, or was on Mo or a silicide. In all 26 whole reactions that were checked against tabulated enthalpies (of metal halides, carbonyls and RuO₄), all four methods put the way from the gaseous precursor to the film too far uphill, by a mean 1.6 to 1.9 eV a molecule (47% to 57% of the mean size). Their spread doesn't show this error, and how it's shared among the steps is unknown."], "members": [{"member": "RuAl(100)", "note": "On the lowest proposed path DFT couldn't converge this step's saddle, so the barrier is only an estimate, which may be too high or too low. The minimum just before the top, with the reactants side by side, lies 0.17 eV below them apart, so the barrier from there is that much higher.", "rev-vdW-DF2": 0.22, "r²SCAN+rVV10": 0.24, "optB88-vdW": 0.16, "RPBE": 0.22}, {"member": "RuAl(110)", "note": "RuF4* has a moment, but r²SCAN+rVV10 would make the whole slab a magnet. So that method ran without spin, and its energy includes rev-vdW-DF2's change with spin, of -0.00 eV. The minimum just before the top, with the reactants side by side, lies 0.16 eV below them apart, so the barrier from there is that much higher.", "rev-vdW-DF2": 0.29, "r²SCAN+rVV10": 0.36, "optB88-vdW": 0.17, "RPBE": 0.26}], "agreement": {"margin": 0.05, "all methods but RPBE": {"on_each_member's_sign": {"agree": 2, "disagree": 0}, "on_each_pair's_order": {"agree": 0, "disagree": 0, "too_close_to_tell": 1}}, "all methods": {"on_each_member's_sign": {"agree": 2, "disagree": 0}, "on_each_pair's_order": {"agree": 0, "disagree": 0, "too_close_to_tell": 1}}, "r²SCAN+rVV10 against rev-vdW-DF2": {"on_each_member's_sign": {"agree": 2, "disagree": 0}, "on_each_pair's_order": {"agree": 1, "disagree": 0}, "mean_difference": 0.045, "mean_absolute_difference_as_percent_of_the_mean_size": 17.6, "mean_absolute_difference_in_changes_between_members_as_percent_of_their_mean_size": 71.4}, "optB88-vdW against rev-vdW-DF2": {"on_each_member's_sign": {"agree": 2, "disagree": 0}, "on_each_pair's_order": {"agree": 0, "disagree": 0, "too_close_to_tell": 1}, "mean_difference": -0.09, "mean_absolute_difference_as_percent_of_the_mean_size": 35.3, "mean_absolute_difference_in_changes_between_members_as_percent_of_their_mean_size": 85.7}, "RPBE against rev-vdW-DF2": {"on_each_member's_sign": {"agree": 2, "disagree": 0}, "on_each_pair's_order": {"agree": 0, "disagree": 0, "too_close_to_tell": 1}, "mean_difference": -0.015, "mean_absolute_difference_as_percent_of_the_mean_size": 5.9, "mean_absolute_difference_in_changes_between_members_as_percent_of_their_mean_size": 42.9}}}]}